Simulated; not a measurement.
{"formula": "NiPd", "space_group": "R-3m", "property": "orbital make-up of the electronic states", "method": {"name": "r²SCAN, with Löwdin's projections of the states", "program": "our DFT code", "known_error": "In our tests on 61 crystals, our DFT code and VASP agreed within 0.05 eV on a centre and 1 point on a share nine times in ten, but another choice of orbitals often changes a share by 10 to 60% of itself, and typically moves a centre by 0.1 eV, or by 0.3 for an early metal's d and 0.7 for a metal's p."}, "notes": ["Our DFT code projects the states on free atoms' orbitals, made orthogonal by Löwdin's method, and our own script averages over energy, so counts and shares are approximate.", "A shell's centre is the mean energy of the middle 80% of its filled states, over all its element's atoms, and its marks are the means around their 10% and 90% points. Its count includes its share of the bonds, so a formally empty shell has one too.", "Energies are from the Fermi level, and states are counted down to −12 eV. A shell may have gaps between its marks, so its centre is a mean and needn't be a level. Weight in a distant band can pull a mark far out, and the centre too.", "Densities of states are of both spins, and are converged to about 5%, except beside narrow peaks and in dips. Those at the Fermi level are averaged over about 0.1 eV, so beside a steep edge they take in its tail.", "The rest of the states lies in shells that aren't named, such as most elements' outer s, or in no orbital, as between the atoms. Most metals' empty p shells aren't projected on, so their neighbours' counts and shares take in part of that weight.", "The remaining notes are on the crystal's structure and ground state.", "r²SCAN can give a metal moments that are too large, or that the real one lacks, and can choose the wrong order."], "values": {"filled_shells": {"Ni 3d": {"electrons_per_atom": 8.7, "centre_eV": -2.22, "lower_mark_eV": -4.2, "upper_mark_eV": -0.8}, "Pd 4d": {"electrons_per_atom": 9.3, "centre_eV": -3.21, "lower_mark_eV": -5.3, "upper_mark_eV": -1.0}}, "states_at_the_fermi_level_per_eV_per_atom": 0.49, "mean_states_per_eV_per_atom_in_ranges_from_the_fermi_level": {"−1.5 to 0 eV": 1.58, "−0.3 to 0 eV": 0.53, "0 to 0.3 eV": 0.59, "0 to 1.5 eV": 0.61}, "shares_at_the_fermi_level_percent": {"Pd 4d": 41, "Ni 3d": 39, "the rest": 20}, "states_at_the_fermi_level_per_eV_per_atom_of_its_element": {"Ni 3d": 0.39, "Pd 4d": 0.4}}, "structure": {"cell": {"a": 2.68, "c": 12.673}, "sites": [["Ni", "3a", 0, 0, 0], ["Pd", "3b", 0, 0, 0.5]], "relaxed_in": "r²SCAN", "starting_structure": "a calculated one from the Materials Project"}, "ground_state": {"method": "r²SCAN", "program": "our DFT code", "energy_above_hull_meV_per_atom": 49, "magnetic_order": "ferromagnetic"}, "notes_on_the_results": {"notes": ["Within 1.5 eV of the Fermi level the density of states, per eV and atom and averaged over about 0.1 eV, is highest (2.80) at −1.15 eV. Within 1.5 eV of the Fermi level it is lowest (0.28) at the upper end of that range."]}, "run_times": {"this_property": ["Our DFT code, r²SCAN single point with density of states, 2 runs (2 atoms, 29×29×29 k-mesh for the density of states, spin-polarised): 19 s (15×15×15 k-mesh) and 39 s (23×23×23 k-mesh) on 16 vCPUs (AMD EPYC)."]}}